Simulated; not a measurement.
{"formula": "Gd2Ti2O7", "space_group": "Fd-3m", "property": "barrier to an ion's migration", "of": {"ion": "O", "charge": -2, "mechanism": "vacancy", "path": "the easiest"}, "method": {"name": "HSE06 in a supercell, on paths from nudged elastic bands in the learned potential PET-OMat", "program": "The DFT code, with UPET 0.3.1 and ASE 3.30 for the paths", "known_error": "In our tests on 21 barriers of charged defects in insulators, nearly all of them vacancies, HSE06 missed the measured one by 0.16 eV on average and was too low in 17, where r²SCAN missed by 0.13 eV; none of those tests was on a magnet."}, "notes": ["The barrier is the least energy, above the lowest form of one isolated vacancy, at which the hops that were found join into an endless path. The energy to make the vacancy, its binding to other defects, and zero-point motion are left out.", "The supercell has 88 atoms and repeats every 10.2 Å, with the crystal's lattice held. The vacancy is made by removing O²⁻, against a uniform background charge, so no polaron goes with it. The lattice is r²SCAN's, and HSE06's own could give another barrier. The potential has no notion of charge, so its own energies may be those of another charge.", "The potential's own values come from structures that the learned potential PET-OMat relaxed and DFT didn't. The potential was trained on PBE, and has no notion of charge.", "HSE06 samples the supercell's whole zone with one special k-point.", "An element's sites are numbered in the order in which the structure lists them.", "Fixed settings of the search for hops, unless a run says otherwise: BFGS relaxes the defect's forms to 0.015 eV/Å or for 150 steps, whichever comes first. A band starts with 5 to 9 images between its ends, and has springs of 1 eV/Å² and the improved tangent. FIRE moves it to 0.3 eV/Å or for 25 steps, and then, with its top image climbing and looser limits for the others, to 0.04 eV/Å or for 80 steps. A band that passes a resting place is split there. A top image that hasn't settled is then moved on its own, by BFGS. A hop is given up if its ends relax to other places, if over 0.12 eV/Å is left on its top image, or if an atom jumps over 2.2 Å between images. In a larger cell BFGS relaxes each form and saddle to 0.01 eV/Å or for 110 steps, with a saddle kept from moving along its band. Any band still running 120 minutes into the search is stopped, and so is any relaxation at 180 minutes.", "Fixed settings of DFT's correction of a hop: it takes up to 10 quasi-Newton steps, which start from the potential's force constants and move no atom over 0.2 Å. They end once the next is predicted to change the energy by under 0.02 eV, or 0.06 after the last that is allowed, and that change is added. A saddle whose first forces reach 0.15 eV/Å (rms) is also tested by a step off it, if any step is left. HSE06 takes its own such steps after the semilocal functional's, from that one's geometry and force constants wherever it has settled the cell.", "The remaining notes are on the crystal's structure and ground state.", "In a wide-gap oxide of Ti, V, Nb, Ta, Mo or W, the gap in r²SCAN is typically 0 to 15% below the measured edge of absorption, by our tests.", "r²SCAN can choose the wrong magnetic order, or give one to a crystal that really has none."], "caution": "Some of these results are doubtful; see the notes after them.", "structure": {"origin_choice": 2, "cell": {"a": 10.178}, "sites": [["Gd", "16c", 0, 0, 0], ["Ti", "16d", 0.5, 0.5, 0.5], ["O", "8a", 0.125, 0.125, 0.125], ["O", "48f", 0.4225, 0.125, 0.125]], "relaxed_in": "r²SCAN", "starting_structure": "a calculated one from the Materials Project"}, "values": {"barrier_eV": 0.38, "path_crosses_the_crystal": "in all three directions", "hops_calculated_in_DFT": [{"between": "O2 and O2", "length_Å": 2.63, "saddle_above_the_lowest_form_eV": 0.38}], "neighbours_of_the_moving_ion": {"at_the_limiting_saddle": "1 Ti at 1.77 Å and 1 Gd at 2.20 Å", "nearest_other_atom_there": "O at 2.62 Å", "nearest_Ti_there_had_they_not_moved": "1.60 Å", "nearest_Ti_when_it_is_on_its_lattice_site": "2 at 1.96 Å"}, "by_the_learned_potential_alone": {"barrier_without_size_correction_eV": 0.56, "energies_along_the_limiting_hop_without_size_correction_eV": [0.0, 0.15, 0.43, 0.56, 0.41, 0.14, 0.01], "limiting_hop_bows_by_Å": 0.1}}, "ground_state": {"method": "r²SCAN", "program": "dft", "energy_above_hull_meV_per_atom": 0, "magnetic_order": "antiferromagnetic"}, "notes_on_the_results": {"notes": ["As the potential relaxes it in this supercell, without DFT, the vacancy is lowest at O2. It is 2.09 eV higher at O1.", "The barrier isn't corrected for the strain between the defect and its periodic copies, which is often worth 0.1 eV. The potential's correction, from a cell of 176 atoms (14.4 Å), wasn't applied, since its energies, on structures that it relaxed and DFT didn't, shift there against each other by up to 0.08 eV, which for an anion's vacancy may come from a change of its charge in the potential, and not from strain. By a sum over point charges, the charge's interaction with its copies makes the barrier too high by about 0.4 eV divided by the static permittivity, which wasn't calculated.", "For comparison, r²SCAN by the DFT code puts the limiting saddle 0.47 eV above the same form of the vacancy, in the same supercell, where HSE06 has 0.38.", "The supercell's net moment is 0.0 μB with the vacancy at rest, and 0.0 at the saddle. Each was started from one pattern of spins, and other states of the spins or orbitals, which weren't searched, could shift the barrier.", "On the vacancy as r²SCAN had relaxed it, HSE06 found forces of 0.10 eV/Å (rms), and took 1 step, which moved atoms by up to 0.03 Å. On the saddle as r²SCAN had relaxed it, HSE06 found forces of 0.11 eV/Å (rms), and took 2 steps, which moved atoms by up to 0.08 Å.", "To the potential this lattice is squeezed, with a mean pressure of 4.3 GPa, which can shift its own values. PET-OMat takes no spins as input, and learned mostly from parallel ones.", "In the supercell the potential has 0.56 eV for the saddle that limits its own easiest path, and on the same structures, with no atom moved, a second potential, MACE-MPA-0, has 0.51 eV.", "The search follows a limited number of forms and hops, and can miss a lower path. Of 4 candidate hops, 2 were followed to a saddle.", "The remaining notes are on the crystal's structure and ground state.", "Learned potentials relaxed some other structures of this formula and put them higher, and DFT didn't calculate them, so one may still be lower."]}, "run_times": {"this_property": ["PBEsol+U single point (22 atoms, 2×2×2 k-mesh, spin-polarised): 12 s on 4 vCPUs (AMD EPYC).", "HSE06 single point, 7 runs (spin-polarised): from 73 s (22 atoms, 16 k-points) to 15 min (87 atoms, 1 k-point, charged cell) on 16 vCPUs (AMD EPYC), summing to 72 min.", "r²SCAN single point (22 atoms, 16 k-points, spin-polarised): 18 s on 4 vCPUs (AMD EPYC).", "r²SCAN single point, 4 runs (87 atoms, 1 k-point, spin-polarised, charged cell): 19 to 25 s each on 16 vCPUs (AMD EPYC), summing to 92 s.", "The learned potential PET-OMat, relaxations and nudged elastic bands for a vacancy's hops (87 atoms, at least 2 paths, minima and saddles relaxed again with 175 atoms): 4.5 min on 16 vCPUs (AMD EPYC).", "The learned potential PET-OMat, finite-difference Hessian to precondition DFT's steps, 2 runs (87 atoms): 71 to 72 s each on 4 vCPUs (AMD EPYC).", "Together these used 21 vCPU-hours."]}}